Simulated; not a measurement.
{"formula": "Zr5NbZn4", "space_group": "P4/mmm", "property": "relaxed structure and formation energy", "method": {"name": "r²SCAN", "program": "dft", "known_error": "On alloys and other crystals with few anions or none in our tests, it missed measured formation enthalpies by 0.05 eV per atom and volumes by 1.5% on average. Its competing phases and elements may have used any of our builds. Put on one zero, their energies agreed within 0.13 meV per atom in nine of ten, but about one magnetic run in fifty ended in another state."}, "notes": ["A learned potential took the relaxation's first steps, and DFT finished it. No distortion of lower symmetry was looked for, except any that an order of spins or orbitals brings, so the crystal may be unstable against one.", "The hull is built from a list of measured and predicted phases of these elements, in the same method. Most of those were relaxed by a learned potential and then loosely by DFT, which in a few left the potential's cell as it was.", "In our tests the cohesive energies of 22 transition metals missed by 0.4 eV per atom on average, and a compound carries its elements' errors in proportion.", "The states at the Fermi level are averaged over about 0.1 eV.", "A label such as Zr1 counts that element's sites, in the structure's order.", "The formation energy is relative to ω-Zr (lower in r²SCAN than its usual form), bcc Nb and hcp Zn.", "Our list of phases has no other structure of this formula, so none was compared."], "structure": {"cell": {"a": 3.37, "c": 16.598}, "sites": [["Zr", "1a", 0, 0, 0], ["Zr", "2g", 0, 0, 0.1976], ["Zr", "2g", 0, 0, 0.3968], ["Nb", "1d", 0.5, 0.5, 0.5], ["Zn", "2h", 0.5, 0.5, 0.0984], ["Zn", "2h", 0.5, 0.5, 0.2967]], "relaxed_in": "r²SCAN", "before_relaxation": {"source": "a calculated one from the Alexandria database", "space_group": "P4/mmm", "cell": {"a": 3.393, "c": 16.617}, "sites": [["Zr", "1a", 0, 0, 0], ["Zr", "2g", 0, 0, 0.1975], ["Zr", "2g", 0, 0, 0.3969], ["Nb", "1d", 0.5, 0.5, 0.5], ["Zn", "2h", 0.5, 0.5, 0.0985], ["Zn", "2h", 0.5, 0.5, 0.2968]]}}, "values": {"formation_energy_eV_per_atom": -0.229, "energy_above_hull_meV_per_atom": 29, "cohesive_energy_eV_per_atom": 4.31, "band_gap_eV": 0.0, "states_at_fermi_level_per_eV_per_atom": 0.67, "unenhanced_sommerfeld_coefficient_mJ_per_K2_per_mol_of_atoms": 1.59, "density_g_per_cm3": 7.14, "volume_Å3_per_atom": 18.85, "magnetic_order": "none", "dimensions_of_bonding": 3, "is_polar": false, "nearest_neighbours_Å": {"Zr–Zn": 2.89, "Zr–Nb": 2.93}, "neighbours": {"Zr1": "8 Zn at 2.89 Å and 6 Zr (2 at 3.28 and 4 at 3.37 Å)", "Zr2": "8 Zn at 2.90 Å and 6 Zr (1 at 3.28, 1 at 3.31 and 4 at 3.37 Å)", "Zr3": "4 Zn at 2.90 Å, 4 Nb at 2.93 Å and 6 Zr (1 at 3.31, 4 at 3.37 and 1 at 3.43 Å)", "Nb": "8 Zr at 2.93 Å, 4 Nb at 3.37 Å and 2 Zn at 3.37 Å", "Zn1": "8 Zr (4 at 2.89 and 4 at 2.90 Å) and 6 Zn (1 at 3.27, 1 at 3.29 and 4 at 3.37 Å)", "Zn2": "8 Zr at 2.90 Å, 5 Zn (1 at 3.29 and 4 at 3.37 Å) and 1 Nb at 3.37 Å"}, "lowest_mixture_of_other_formulas": [{"formula": "ZrZn", "space_group": "Pm-3m", "share_of_atoms": 0.8, "formation_energy_eV_per_atom": -0.322, "structure_is_from": "the Materials Project"}, {"formula": "Nb", "share_of_atoms": 0.1}, {"formula": "Zr", "share_of_atoms": 0.1}], "energy_above_that_mixture_meV_per_atom": 29}, "notes_on_the_results": {"notes": ["No lower state came from starting with parallel or opposed spins. The first, coarse run had moments, which died in the relaxation."]}, "run_times": {"relaxation_and_ground_state": ["The learned potential PET-MAD, first guess at the structure, which DFT may not use (10 atoms): 11 s on 4 vCPUs (Intel Xeon).", "r²SCAN single point, 6 runs (10 atoms): from 11 s (256 k-points, light settings) to 23 s (256 k-points, spin-polarised, light settings) on 4 vCPUs (AMD EPYC), summing to 1.8 min.", "r²SCAN single point, 4 runs (20 atoms, 128 k-points, spin-polarised, light settings): 13 to 18 s each on 16 vCPUs (AMD EPYC), summing to 64 s.", "r²SCAN relaxation, 2 runs (10 atoms, 256 k-points, spin-polarised, 5 steps): 16 to 17 s each on 16 vCPUs (AMD EPYC).", "r²SCAN single point with band energies (10 atoms, 256 k-points, bands at 141 k-points): 10 s on 16 vCPUs (AMD EPYC).", "Together these used 36 vCPU-minutes."]}}